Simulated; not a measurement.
{"formula": "NbNi4Ge2", "space_group": "P4_2/mnm", "property": "plasma frequency and Fermi velocity", "method": {"name": "r²SCAN", "program": "The DFT code and BoltzTraP2 26.3.1", "known_error": "In our tests on 28 metals, its plasma frequencies missed the measured ones by 13% in the median and were mostly too high, most of all in the magnets Fe and FeSn, at 1.7 and 2.6 times the measured."}, "notes": ["BoltzTraP2 interpolated the bands from 768 irreducible k-points. The sums over the Fermi surface are at 300 K, without spin–orbit coupling. The plasma frequency is Drude's, unscreened. All electrons are taken to have one mean free path λ, which isn't calculated. Correlations that make electrons heavier are left out."], "values": {"plasma_frequency_eV": 2.68, "rms_fermi_velocity_1e5_m_per_s": 2.17, "resistivity_times_mean_free_path_1e-16_ohm_m2": 15.9, "lowest_plasma_frequency_eV": 2.44, "highest_plasma_frequency_eV": 3.11, "resistivity_times_mean_free_path_along_best_axis_1e-16_ohm_m2": 11.5, "resistivity_times_mean_free_path_along_worst_axis_1e-16_ohm_m2": 19.7}, "structure": {"cell": {"a": 6.864, "c": 3.763}, "sites": [["Nb", "2a", 0, 0, 0], ["Ni", "8i", 0.1487, 0.5967, 0], ["Ge", "4f", 0.2865, 0.2865, 0]], "relaxed_in": "r²SCAN", "starting_structure": "a calculated one from the Alexandria database"}, "ground_state": {"method": "r²SCAN", "program": "dft", "energy_above_hull_meV_per_atom": 88, "magnetic_order": "none"}, "notes_on_the_results": {"notes": ["The plasma frequency is 2.44 eV in the ab plane and 3.11 along c, with a root mean square of 2.68. On their own k-mesh, these sums have 0.74 states per eV and atom at the Fermi level.", "The resistivity times λ is 19.7 × 10⁻¹⁶ Ω m² in the ab plane and 11.5 along c, with a harmonic mean of 15.9."]}, "run_times": {"this_property": ["r²SCAN single point with band energies (14 atoms, 224 k-points, bands at 54 k-points): 45 s on 4 vCPUs (Intel Xeon).", "r²SCAN single point with band energies, 6 runs (14 atoms, 224 k-points): from 16 s (bands at 125 k-points) to 49 s (bands at 320 k-points) on 16 vCPUs, summing to 3.0 min.", "BoltzTraP2, band interpolation and Boltzmann transport, 4 runs (14 atoms): from 3 s (8 bands, 54 irreducible k-points) to 7 s (9 bands, 768 irreducible k-points) on 4 vCPUs (AMD EPYC), summing to 18 s.", "Together these used 52 vCPU-minutes."]}}